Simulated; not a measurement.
{"film": "amorphous In–Ga–Zn oxide (In:Ga:Zn = 1:2:1)", "defect": "one H in an oxygen vacancy", "method": "Plane-wave PAW DFT in VASP 6.6.1, with the potentials In_d, Ga_d_GW, Zn, O and H, at 450 eV, in a periodic amorphous cell of about 72 metal atoms, made self-consistent at the one k-point (¼, ¼, ¼). Each run begins with a rough one in PBEsol, which in a charged cell gives a BRMIX warning, as it starts from neutral atoms. Every run is a single point at a structure that r²SCAN relaxed in our DFT code, in a cell that a learned potential had quenched. A defect's structure is a minimum from a search about one site. It needn't be the lowest there, nor its charge the stable one. The cell has one defect for about 100 O, and a uniform background cancels any charge. Its O are matched to the perfect film's by the least movement, which also names any vacant site, and a distance from the defect is from the nearest of that site and its H. r²SCAN and LAK are meta-GGAs, and HSE06 is a screened hybrid. A quadrupole coupling, as NMR sees it, is C_Q = eQV_zz/h, where V_zz is the largest principal value in size of the electric field gradient at the nucleus, with the atoms at rest and no spin. η is that tensor's asymmetry, from 0 to 1, and near 1 the sign of C_Q means little. Q is 2.85783 for ²H, −25.58 for ¹⁷O, 772 for ¹¹⁵In, 107 for ⁷¹Ga and 122 for ⁶⁷Zn, in mb (Pyykkö, Mol. Phys. 116, 1328, 2018), the last good to 8%. The cores are frozen, so their polarisation is left out. The atoms described are any H, any hydroxyl's O, the nearest metal to any H on metal and, where electrons are trapped, the nearby metal or pair of metals whose spheres gain most s electrons in r²SCAN. Beside an H, those must also match the metals that hold the electrons in our DFT code. If that leaves no O or no metal, the most changed one is added, which is that within 4 Å whose 1s level the defect moves most, up or down. In, Ga and Zn count as bonded to O within 2.65, 2.35 and 2.5 Å, and to H within 2.45, 2.2 and 2.25, and H to O within 1.3.", "film's_making": "The film is modelled by 8 cubic, periodic and stoichiometric cells of 171 atoms, with no surface and no hydrogen of their own. A learned potential cooled each from a melt, at 10 K/ps from 1,900 to 700 K, at no pressure. r²SCAN relaxed the cells to zero pressure, though a cube keeps a shear stress of about 1 GPa, and aged them: it put a vacancy (neutral, and +2) or a proton at each O, or a hydride beside each metal atom, relaxed, undid that and relaxed again, and kept any form that was over 0.04 eV lower with no O–O or metal–metal bond. A wider search can still find lower ones. A sputtered or ALD film isn't made so, and its structure may differ.", "known_errors": "Against PySCF's r²SCAN with all electrons in 11 small molecules, the gradients at In, Ga and Zn were on average 10 to 12% too small with the usual potentials, and 2 to 4% with semicore ones, which free the next s and p shells. With either they were about 4% too small at O, and 3% too large at H. In four cells of amorphous InGaZnO₄, semicore potentials raised In's by 10%, Ga's by 9% and Zn's by 4%. No value here is corrected for that. In five defects' cells with the usual potentials, a cutoff of 600 eV or four k-points moved an element's in r²SCAN by under 1% on average. No larger cell was tried, and no second code has repeated a film.", "lab_check": "Against seven measured couplings of Zn, Ga and O in crystalline oxides and hydroxides, r²SCAN's median miss was 20%, which misses our bar of 15%, LAK's 20% and HSE06's 18%. r²SCAN's were 20 to 26% too small at three Ga, 43% at the one Zn, and up to 17% too large at three O. With semicore potentials, which we tried afterwards, its median miss was 18%. We found none at In or H, or in a film.", "series": "Quadrupole couplings: single H atoms in oxygen vacancies in amorphous In–Ga–Zn oxide (In:Ga:Zn = 1:2:1)", "cell": {"name": "cell 8, site 122", "atoms_with_no_defect": "In18 Ga36 Zn18 O99", "side_Å": 12.93, "film's_density_g/cm³": 5.66}, "charge": "−1", "hydrogen_is": "H on metal", "metals_about_the_vacant_site_in_the_perfect_film": "InGa2", "atoms_within_4_Å_of_the_defect_or_described_below,_by_their_numbers_in_this_cell,_xyz_in_Å": "the vacant site: 0.28 0.41 0.53; H 170: 0.00 0.00 0.00; Ga 34: -0.61 -1.47 0.09; Ga 29: 1.76 1.06 0.04; Ga 26: 1.68 1.16 2.43; O 150: -2.48 -0.99 -0.12; O 102: -0.87 -1.85 -1.78; O 118: 1.21 2.66 -0.82; O 115: 2.32 0.15 -1.61; O 149: -2.04 0.98 2.04; O 106: 0.77 -2.73 0.47; O 155: 0.18 0.63 3.42; O 111: -1.14 -2.07 1.95; In 12: -2.89 1.04 0.21; O 160: -1.83 2.71 -0.68; Ga 28: -2.48 -0.87 -2.15; In 16: -0.86 2.51 2.96; O 125: -0.08 1.48 -3.09; Ga 22: -0.29 2.90 -1.83; Ga 27: 1.36 0.35 -3.17; O 95: 1.20 2.96 2.70; Ga 32: -2.15 -0.74 2.77; O 158: 3.69 1.65 0.05", "about_this_form": ["A wider search in r²SCAN has since found a lower form at this site and charge.", "Its H is bonded as at charge +1, and metals nearby trap the two further electrons. Except in Ga-rich films with no In, such forms nearly always lie over their site's form at +1 in HSE06, even with the Fermi level at the conduction edge.", "The film doesn't go back once this defect is undone, so its changes include a lasting rearrangement."], "nuclei": [{"nucleus": "²H of atom 170", "is": "an H on metal", "neighbours_(and_how_many_O_each_metal_has)": "Ga at 1.60 Å (4 O), Ga at 2.05 Å (3 O); nearest O at 2.67 and 2.71 Å", "C_Q_MHz": {"r²SCAN": 0.075, "LAK": 0.078, "HSE06": 0.077}, "η": {"r²SCAN": 0.12, "LAK": 0.12, "HSE06": 0.13}}, {"nucleus": "¹⁷O of atom 95", "is": "the most changed O within 4 Å", "neighbours_(and_how_many_O_each_metal_has)": "Ga at 1.88 Å (3 O), Zn at 1.89 Å (4 O), In at 2.12 Å (5 O)", "from_the_defect_Å": 3.48, "in_the_perfect_film": "Ga at 1.88 Å (4 O), Zn at 1.95 Å (4 O), In at 2.17 Å (6 O), Ga at 2.22 Å (5 O)", "moved_from_there_Å": 1.15, "in_the_perfect_film_in_r²SCAN": {"C_Q_MHz": 2.26, "η": 0.23}, "C_Q_MHz": {"r²SCAN": 4.67, "LAK": 4.29, "HSE06": 4.89}, "η": {"r²SCAN": 0.33, "LAK": 0.33, "HSE06": 0.35}}, {"nucleus": "⁷¹Ga of atom 34", "is": "the nearest metal to an H on metal", "neighbours": "O at 1.91, 1.92, 1.94 and 2.02 Å; H at 1.60 Å; nearest metal Ga at 2.93 Å", "from_the_defect_Å": 1.6, "in_the_perfect_film": "O at 1.89, 1.89, 1.94, 1.97 and 2.05 Å; nearest metal Ga at 2.96 Å", "moved_from_there_Å": 0.25, "in_the_perfect_film_in_r²SCAN": {"C_Q_MHz": -10.4, "η": 0.67}, "C_Q_MHz": {"r²SCAN": 7.9, "LAK": 7.9, "HSE06": 8.1}, "η": {"r²SCAN": 0.83, "LAK": 0.83, "HSE06": 0.84}}, {"nucleus": "⁷¹Ga of atom 29", "is": "a metal with a share of the trapped electrons", "neighbours": "O at 1.89, 1.97 and 2.02 Å; H at 2.05 Å; nearest metal Ga at 2.40 Å", "from_the_defect_Å": 1.69, "in_the_perfect_film": "O at 1.83, 1.86, 1.88, 1.98 and 2.22 Å; nearest metal Ga at 2.80 Å", "moved_from_there_Å": 0.21, "s_electrons_gained_in_r²SCAN": 0.15, "in_the_perfect_film_in_r²SCAN": {"C_Q_MHz": -20.5, "η": 0.82}, "C_Q_MHz": {"r²SCAN": -32.8, "LAK": -34.1, "HSE06": -34.6}, "η": {"r²SCAN": 0.26, "LAK": 0.26, "HSE06": 0.27}}, {"nucleus": "⁷¹Ga of atom 26", "is": "a metal with a share of the trapped electrons", "neighbours": "O at 1.87, 1.88 and 1.88 Å; nearest metal Ga at 2.40 Å", "from_the_defect_Å": 2.48, "in_the_perfect_film": "O at 1.81, 1.84, 1.84 and 1.88 Å; nearest metal Ga at 2.89 Å", "moved_from_there_Å": 1.18, "s_electrons_gained_in_r²SCAN": 0.07, "in_the_perfect_film_in_r²SCAN": {"C_Q_MHz": 23.1, "η": 0.64}, "C_Q_MHz": {"r²SCAN": -14.7, "LAK": -15.5, "HSE06": -15.5}, "η": {"r²SCAN": 0.68, "LAK": 0.68, "HSE06": 0.68}}], "other_atoms_within_4_Å": {"columns": "the atom (and its neighbours), its distance from the defect in Å, C_Q in MHz in the perfect film in r²SCAN, the same here in r²SCAN, LAK and HSE06, and η here in r²SCAN", "rows": ["O 150 (InGa2Zn) 2.67 -2.07 1.75 1.75 1.76 0.80", "O 102 (InGa2) 2.71 5.34 5.64 5.27 5.86 0.30", "O 118 (Ga2Zn) 2.79 5.55 5.53 5.18 5.70 0.57", "O 115 (Ga3) 2.83 -2.75 -3.07 -2.91 3.19 1.00", "O 149 (In2Ga) 2.83 4.79 5.65 5.24 5.90 0.53", "O 106 (Ga3) 2.88 5.71 5.50 5.10 5.70 0.65", "O 155 (InGaZn) 2.90 3.24 -3.78 -3.59 -3.82 0.57", "O 111 (Ga3) 3.06 5.89 5.91 5.54 6.13 0.83", "In 12 (5 O) 3.08 -291 -285 -283 -300 0.50", "O 160 (InGa2, was In2Ga2) 3.34 -4.02 4.67 4.41 4.88 0.85", "Ga 28 (5 O) 3.39 -18.6 -16.9 -17.0 -17.5 0.58", "In 16 (5 O, was 6 O) 3.41 203 255 250 270 0.53", "O 125 (InGa2) 3.43 5.63 5.53 5.11 5.81 0.65", "Ga 22 (4 O) 3.44 -15.3 -16.9 -16.8 -17.5 0.17", "Ga 27 (4 O) 3.47 20.6 17.4 17.4 18.2 0.23", "Ga 32 (4 O) 3.50 -14.3 16.6 16.8 17.3 0.86", "O 158 (Ga2Zn2, was Ga2Zn) 3.66 4.15 2.45 2.37 2.58 0.66"]}, "run_times": ["r²SCAN ground state, with core levels and field gradients, in VASP, 2 runs (171 atoms): 720 to 1,088 s each on 16 vCPUs (AMD EPYC, Intel Xeon).", "LAK ground state, with core levels and field gradients, in VASP (171 atoms): 1,014 s on 16 vCPUs (AMD EPYC).", "HSE06 ground state, with core levels and field gradients, in VASP (171 atoms): 3,962 s on 16 vCPUs (AMD EPYC)."]}